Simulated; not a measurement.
{"formula": "BiAsO4", "space_group": "P2_1/c", "property": "point defect", "of": {"defect": "interstitial As"}, "method": {"name": "HSE06 supercell at one k-point, with the atoms held where r²SCAN left them after a search in PBEsol, and corrected for its size", "program": "VASP 6.6.1, with our DFT code for the band gap and the permittivities, and pydefect 0.10.1 for the correction"}, "notes": ["Charges from +5 to −1 were calculated, in a supercell of 72 atoms whose images lie 9.9 Å apart. There, at one mean-value k-point, away from Γ, VASP relaxed 26 defect structures with PBEsol, and then, with r²SCAN, the best at each charge that the defect held. A relaxation stops, often at its first step in the second functional, once it is predicted to gain under 4 meV more in the first or 8 meV in the second, and that gain is counted. One that runs out of steps may have up to 50 meV left. The size correction (after Kumagai and Oba) uses a static permittivity of 23 to 73 by axis.", "Each charge's spin was chosen at a k-point that splits degenerate levels, and in PBEsol unless another came close there, so a higher one may be the true one. Only its likeliest places were calculated, so a lower one may have been missed. Only the nearest neighbours are listed, so longer bonds may be left out.", "The remaining notes are on the crystal's structure and ground state.", "With spin–orbit coupling a gap in r²SCAN is usually too narrow, so it needn't be nearer the real one than the gap without."], "caution": "Some of these results are doubtful; see the notes after them.", "values": {"host_band_gap_eV": 4.82, "stable_charges": [5, 3, 1, 0, -1], "transition_levels": [{"charges": "+5/+3", "above_valence_band_eV": 1.68, "below_conduction_band_eV": 3.14}, {"charges": "+3/+1", "above_valence_band_eV": 3.04, "below_conduction_band_eV": 1.78}, {"charges": "+1/0", "above_valence_band_eV": 3.12, "below_conduction_band_eV": 1.7}, {"charges": "0/-1", "above_valence_band_eV": 3.31, "below_conduction_band_eV": 1.51}]}, "structure": {"cell": {"a": 6.744, "b": 7.206, "c": 8.301, "beta": 126.66}, "sites": [["Bi", "4e", 0.1971, 0.1323, 0.2824], ["As", "4e", 0.3137, 0.6636, 0.202], ["O", "4e", 0.1347, 0.6433, 0.6124], ["O", "4e", 0.1629, 0.5035, 0.2372], ["O", "4e", 0.3599, 0.6018, 0.0267], ["O", "4e", 0.3878, 0.2076, 0.1084]], "relaxed_in": "r²SCAN", "starting_structure": "a measured one from the Crystallography Open Database"}, "ground_state": {"method": "r²SCAN", "program": "our DFT code", "energy_above_hull_meV_per_atom": 0, "magnetic_order": "none"}, "notes_on_the_results": {"notes": ["VASP then ran HSE06 on seven of the defect's structures and on the perfect cell, with the atoms held. Those are the states that were stable in r²SCAN or might become so, and the hybrid hasn't tested any other charge. The valence-band top is the perfect cell's highest level, moved by r²SCAN's step from its k-point to the true top, and the gap of 4.8 eV is HSE06's by our DFT code. These values leave out spin–orbit coupling, which narrows the ground state's gap by 0.48 eV.", "As the Fermi level rises through the gap, the defect's charge goes from +5 to +3, then +1, then 0, then −1. (+5/+3) lies 1.68 eV above the valence-band top and 3.14 eV below the conduction-band bottom. It takes more than one electron at once (negative U), and there the charge +4 lies 1.01 eV higher. (+3/+1) lies 3.04 eV above the valence-band top and 1.78 eV below the conduction-band bottom. It takes more than one electron at once (negative U), and there the charge +2 lies 0.92 eV higher. (+1/0) lies 3.12 eV above the valence-band top and 1.70 eV below the conduction-band bottom. (0/−1) lies 3.31 eV above the valence-band top and 1.51 eV below the conduction-band bottom.", "Counting from the valence-band top, the study from r²SCAN's energies, in the same gap, has (+5/+3) at 1.58 eV; (+3/+1) at 2.94 eV; (+1/0) at 3.01 eV; (0/−1) at 3.32 eV.", "At a charge of +3, it has 3 O at 1.84 to 1.91 Å. At a charge of +1, it has 3 O at 1.70 to 1.93 Å, and one O atom has moved 1.1 Å off its site. At a charge of +5, it has 6 O at 1.78 to 1.91 Å, and 5 O atoms have moved 0.6 to 0.9 Å off their sites. At a charge of 0, with one unpaired electron and 62% of the atoms' spin on one As, it has 2 O at 1.76 to 2.04 Å, and one O atom has moved 1.0 Å off its site. At a charge of −1, it has 1 O at 1.84 Å, and one O atom has moved 1.0 Å off its site.", "At a charge of +5 the correction for the cell's size is 1.9 eV. It takes the charge as a point, and hasn't been tested here at so high a charge, so what rests on that state is less sure than usual.", "The charge 0 is stable by only 0.09 eV, which is within this method's error, so it may not be stable at all. In such a compound of Bi, HSE06's gap may be too wide as well as too narrow, and the levels' depths err with it.", "Another form of this crystal is 1 meV per atom lower, so this one may be unstable to a distortion that this supercell can't hold.", "The remaining notes are on the crystal's structure and ground state.", "Without spin–orbit coupling, a wide gap in r²SCAN of an oxide of Bi is typically within about 10% of the measured edge of absorption."], "on_the_method": {"known_error": "This sort of defect wasn't checked systematically, but donors' levels deeper than 0.1 eV were 0.3 eV from measured ones on average, and anion vacancies' 0.5 eV."}}, "run_times": {"this_property": ["Our DFT code, r²SCAN single point (24 atoms, 36 k-points): 14 s on 4 vCPUs (AMD EPYC).", "Our DFT code, HSE06 single point with band energies (24 atoms, 20 k-points, bands at 5 k-points): 2.2 min on 16 vCPUs (AMD EPYC).", "Our DFT code, r²SCAN single point with band energies (24 atoms, 60 k-points, bands at 4 k-points): 23 s on 4 vCPUs (AMD EPYC).", "Our DFT code, r²SCAN DFPT Γ-point phonons, permittivity and Born charges with their ground state (24 atoms, 36 k-points, further k-points of its own for the field's response): 76 s on 16 vCPUs (AMD EPYC).", "pydefect, finite-size charge corrections, 36 runs: 2 to 3 s each on 4 vCPUs, summing to 85 s.", "Its runs, timed or not, include those on the perfect crystal, and the semilocal search for the defect's structures."]}}